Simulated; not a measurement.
{"formula": "Rb3AcBi2Se6", "space_group": "C2/m", "property": "electric field gradients and quadrupole couplings", "method": {"name": "r²SCAN+rVV10", "program": "dft", "known_error": "In our tests on 74 crystals, 83 quadrupole couplings of various elements lay typically 10% from the measured ones, and within 25% four times in five, though small ones can be far off."}, "notes": ["The gradients are for atoms at rest. Vzz is the tensor's principal value of largest size. A coupling is the size of eQVzz/h, for the isotope's tabulated quadrupole moment Q (Stone, IAEA, INDC(NDS)-0833, 2021, and for Bi arXiv:2503.19488). A site's number counts its element's sites in the structure's order. The gradients are calculated with harder PAW data than usual, which can change the gradients at elements other than Bi by about a tenth.", "Spin–orbit coupling is left out, which can move the gradients at and beside Bi. In our tests it moved some heavy elements' by next to nothing, and Bi's in Bi₂Se₃ by over half.", "The remaining notes are on the crystal's structure and ground state.", "Without spin–orbit coupling, the gap in r²SCAN+rVV10 of a compound of Pb, Bi or Po can be far wider than the real one, as it is in PbTe and Bi₂Te₃.", "With spin–orbit coupling a gap in r²SCAN+rVV10 is usually too narrow, so it needn't be nearer the real one than the gap without."], "structure": {"cell": {"a": 7.586, "b": 13.143, "c": 8.344, "beta": 107.69}, "sites": [["Rb", "2a", 0, 0, 0], ["Rb", "4g", 0, 0.3352, 0], ["Bi", "4h", 0, 0.1669, 0.5], ["Ac", "2d", 0, 0.5, 0.5], ["Se", "4i", 0.2229, 0, 0.7071], ["Se", "8j", 0.2425, 0.3267, 0.7076]], "relaxed_in": "r²SCAN+rVV10", "starting_structure": "a calculated one from the Alexandria database"}, "values": {"sites": {"Rb1": {"Vzz_1e21_V_per_m2": -4.79, "asymmetry": 0.02, "isotope": "87Rb", "quadrupole_coupling_size_MHz": 15.5, "highest_NQR_line_MHz": 7.73}, "Rb2": {"Vzz_1e21_V_per_m2": -4.32, "asymmetry": 0.11, "isotope": "87Rb", "quadrupole_coupling_size_MHz": 14.0, "highest_NQR_line_MHz": 6.99}, "Bi": {"Vzz_1e21_V_per_m2": -1.98, "asymmetry": 0.02, "Vzz_axis": "at 56° to its shortest bond (to Se)", "isotope": "209Bi", "quadrupole_coupling_size_MHz": 20.2, "highest_NQR_line_MHz": 3.36}, "Ac": {"Vzz_1e21_V_per_m2": 13.0, "asymmetry": 0.02}, "Se1": {"Vzz_1e21_V_per_m2": -15.4, "asymmetry": 0.2}, "Se2": {"Vzz_1e21_V_per_m2": -15.5, "asymmetry": 0.19}}}, "ground_state": {"method": "r²SCAN+rVV10", "program": "dft", "energy_above_hull_meV_per_atom": 3, "magnetic_order": "none"}, "notes_on_the_results": {"notes": ["By Löwdin's projections, Bi's p orbital along the axis of Vzz holds 0.75 electrons, and the two across it 0.73 each on average. These counts move charge from anions to cations, so they compare only between sites with like neighbours, and to about 0.03 electron. In our tests an imbalance of under 0.2 electron followed the gradient poorly."]}, "run_times": {"this_property": ["r²SCAN+rVV10 single point with electric field gradients (12 atoms, 100 k-points, 800 eV cutoff): 24 s on 16 vCPUs (AMD EPYC).", "r²SCAN+rVV10 single point (12 atoms, 100 k-points): 22 s on 16 vCPUs (AMD EPYC).", "Together these used 12 vCPU-minutes."]}}